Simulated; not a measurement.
{"formula": "Cr2IrB2", "space_group": "Immm", "property": "optical response and colour of a metal", "method": {"name": "r²SCAN", "program": "dft", "known_error": "In our tests on 21 metals, its reflectance near 633 nm missed the measured one by 4 percentage points in the median, but by 19 to 28 in copper, TiN and AuAl₂, and in an earlier test by 38 in VN."}, "notes": ["The spectrum is that of independent particles, without local fields or spin–orbit coupling. The free electrons' damping isn't calculated, but taken as 0.1 eV. The transitions between bands are smeared by 0.1 eV, and their lifetimes, which would smooth peaks and dips, are left out.", "A reflectance is a flat surface's at normal incidence, and the colour is that of its mirror reflection in daylight. They and ε are means over polarisations. The film is free-standing and has that mean ε, and the sunlight is AM1.5G. The sphere is far smaller than the wavelength, and a value for a range is a mean over photon energy. The dip is the lowest clear local minimum from 390 to 750 nm, and its place is only rough.", "These are the figures of the magnetic order that is given, and can change much with that order. The plasma energy and colour can be far off if the moments are false.", "The lowest plasmon is taken as the first energy at which ε₁ rises through zero with an ε₂ under 2, or under 5 if that zero is sharp. The strongest peak of energy loss can lie far higher. Over 8 eV ε₁ often grazes zero, so the plasmon can be many eV wide, and another zero could have counted. Its energy hasn't been tested against measurement.", "The remaining notes are on the crystal's structure and ground state.", "r²SCAN puts the magnetic metals Cr, Fe and Co too low in energy beside many of their compounds, so one that has been made can seem unstable, most of all where that element is among its competing phases.", "r²SCAN can give a metal moments that are too large, or that the real one lacks, and can choose the wrong order.", "r²SCAN's large moments on Cr made several metals' volumes over 5% too large in our tests."], "values": {"unscreened_plasma_energy_of_free_electrons_eV": 3.76, "least_unscreened_plasma_energy_over_polarisations_eV": 2.65, "polarisation_of_plasmon_and_onset": "along a", "lowest_plasmon_eV": 23.84, "interband_onset_eV": null, "reflectance_percent": {"450 nm": 56, "550 nm": 55, "633 nm": 53, "650 nm": 52}, "permittivity_at_633_nm": {"ε1": 8.2, "ε2": 24}, "dip_in_reflectance": {"wavelength_nm": 670, "reflectance_percent": 52}, "interband_ε2": {"0.5 eV": 49, "0.75 eV": 35, "1 eV": 41, "1.25 eV": 30, "1.5 eV": 23, "2 eV": 24, "3 eV": 19, "5 eV": 9.5}, "colour_CIELAB": {"L*": 78, "a*": -1, "b*": -1, "C*": 2}, "sunlight_absorbed_by_an_opaque_piece_percent": 43, "daylight_through_a_10_nm_film_percent": 17, "width_of_hyperbolic_range_eV": 0.0, "absorption_of_a_small_sphere_in_water_um2_per_um3": {"400 to 700 nm": 10, "700 to 1350 nm": 4.5}, "mean_interband_ε2_from_800_to_2500_nm": 34}, "structure": {"cell": {"a": 3.355, "b": 4.532, "c": 6.952}, "sites": [["Cr", "4i", 0, 0, 0.2966], ["Ir", "2b", 0, 0.5, 0.5], ["B", "4g", 0, 0.3079, 0]], "relaxed_in": "r²SCAN", "starting_structure": "a guess, made by putting other elements into a known structure and scaling its cell"}, "ground_state": {"method": "r²SCAN", "program": "dft", "energy_above_hull_meV_per_atom": 100, "magnetic_order": "antiferromagnetic"}, "notes_on_the_results": {"notes": ["The free electrons' plasma energy is 3.76 eV (4.9 along a, 3.4 along b and 2.6 along c). The plasmon is given for light polarised along a, where the crystal conducts best. That polarisation's ε₁ first rises through zero at 1.69 eV, but with an ε₂ of 17 that is too damped to count as a plasmon. The lowest zero that is sharp, or has little loss, is the plasmon at 23.84 eV.", "For light polarised along a, the ε₂ of the transitions between bands is already over 1 at 0.3 eV, the lowest energy that is looked at, so no onset is given. A clear window, in which it stays under 1 just above the plasmon, is looked for only where the plasmon lies under 5 eV.", "At 633 nm, depending on the polarisation, it reflects 47% along a, 56% along b and 55% along c, a contrast of 9 points.", "The absorption of a small sphere of it in water has no strong, clear peak between 0.5 and 5 eV, but rises to 54 μm² per μm³ by 5 eV. The sphere's plasmon needs ε₁ near −3.5 and a small ε₂.", "From 0.60 eV to 1.69 eV, ε₁ is negative for one polarisation and positive for another, and that is the widest of several such stretches. But to count as hyperbolic it has to be larger in size than ε₂ in both, and no such range is 0.05 eV wide. Within that stretch it comes nearest at 0.75 eV, where ε is −22 + 52i along a, 11 + 32i along b and 13 + 30i along c.", "The remaining notes are on the crystal's structure and ground state.", "Another structure of this formula, one from the Materials Project in space group Cmcm, lies 98 meV per atom below the crystal."]}, "run_times": {"this_property": ["r²SCAN single point with independent-particle optics (10 atoms, 800 k-points, 400-point k-mesh for the optics, 119 bands, k·p interpolation between the k-points, spin-polarised): 40 s on 16 vCPUs (AMD EPYC)."]}}